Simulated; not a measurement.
{"formula": "MgCd2NpO6", "space_group": "P2_1/c", "property": "electric field gradients and quadrupole couplings", "method": {"name": "r²SCAN+U (U = 1 eV on Np)", "program": "dft", "known_error": "In our tests on 74 crystals, none a known magnet or with a U, 83 quadrupole couplings lay typically 10% from the measured ones, but small ones can be far off, and in four salts with nearly degenerate d orbitals Fe's Mössbauer splittings were mostly 1.6 to 3 times too large."}, "notes": ["The gradients are for atoms at rest. Vzz is the tensor's principal value of largest size. A coupling is the size of eQVzz/h, for the isotope's tabulated quadrupole moment Q (Stone, IAEA, INDC(NDS)-0833, 2021). A site's number counts its element's sites in the structure's order.", "Spin–orbit coupling is left out, which can move the gradients at and beside Np. In our tests it moved some heavy elements' by next to nothing, and Bi's in Bi₂Se₃ by over half.", "The gradients are those of the magnetic state, whose order, uneven filling of the orbitals or slight distortion can give a site a gradient or an asymmetry that the structure's symmetry forbids. Where it makes a site's atoms differ, the largest is given. An NQR line leaves out the hyperfine field of that order, which would split it.", "The remaining notes are on the crystal's structure and ground state.", "The ground state's moments on neptunium are the spins alone, without the orbital moments that spin–orbit coupling brings. The real moments on neptunium, and their order, may be quite different, or they may vanish.", "With spin–orbit coupling a gap in r²SCAN+U is usually too narrow, so it needn't be nearer the real one than the gap without.", "r²SCAN+U can choose the wrong magnetic order, or give one to a crystal that really has none."], "caution": "Some of these results are doubtful; see the notes after them.", "values": {"sites": {"Mg": {"Vzz_1e21_V_per_m2": 0.37, "asymmetry": 0.59, "Vzz_axis": "at 72° to its shortest bond (to O)", "isotope": "25Mg", "quadrupole_coupling_size_MHz": 1.76, "highest_NQR_line_MHz": 0.498}, "Cd": {"Vzz_1e21_V_per_m2": -6.85, "asymmetry": 0.29}, "Np": {"Vzz_1e21_V_per_m2": null}, "O1": {"Vzz_1e21_V_per_m2": 2.3, "asymmetry": 0.93, "isotope": "17O", "quadrupole_coupling_size_MHz": 1.42, "highest_NQR_line_MHz": 0.381}, "O2": {"Vzz_1e21_V_per_m2": 1.42, "asymmetry": 0.83, "isotope": "17O", "quadrupole_coupling_size_MHz": 0.88, "highest_NQR_line_MHz": 0.239}, "O3": {"Vzz_1e21_V_per_m2": 2.45, "asymmetry": 0.25, "isotope": "17O", "quadrupole_coupling_size_MHz": 1.51, "highest_NQR_line_MHz": 0.449}}}, "structure": {"cell": {"a": 5.463, "b": 5.641, "c": 9.682, "beta": 124.31}, "sites": [["Mg", "2a", 0, 0, 0], ["Cd", "4e", 0.2597, 0.0495, 0.7498], ["Np", "2d", 0.5, 0, 0.5], ["O", "4e", 0.1386, 0.0537, 0.25], ["O", "4e", 0.2497, 0.6918, 0.0579], ["O", "4e", 0.3762, 0.1958, 0.0617]], "relaxed_in": "r²SCAN+U (U = 1 eV on Np)", "starting_structure": "a calculated one from the Alexandria database"}, "ground_state": {"method": "r²SCAN+U", "program": "dft", "energy_above_hull_meV_per_atom": 0, "magnetic_order": "ferromagnetic", "kind_of_order_is_decided_in_this_method": false}, "notes_on_the_results": {"notes": ["In 10²¹ V/m², Vzz comes out as +17.3 (asymmetry 0.88) at Np. That isn't given as a value, since the f shell may be partly filled, and this calculation can't be relied on for which of its orbitals are filled.", "Where the asymmetry is near 1, Vzz's sign and axis say little.", "The remaining notes are on the crystal's structure and ground state.", "The magnetic order is undecided, since the lowest states are too close to rank with confidence.", "The electrons with a U may settle in several states, and this is the lowest that a search found in this cell."]}, "run_times": {"this_property": ["r²SCAN+U single point with electric field gradients (20 atoms, 200 k-points, spin-polarised): 62 s on 16 vCPUs (Intel Xeon)."]}}